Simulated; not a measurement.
{"formula": "SrCrO4", "space_group": "I4_1/a", "property": "Seebeck coefficient against doping and temperature", "of": {"carriers": "electrons"}, "method": {"name": "Boltzmann equation at a constant relaxation time, on HSE06's bands with spin–orbit coupling, as our own script fitted them to its levels and r²SCAN's", "program": "The DFT code and BoltzTraP2 26.3.1", "known_error": "In our only tests with gaps over 1 eV in r²SCAN, on three oxides and TiCoSb, whose gaps reach 2.2 eV, it fell short of all 14 measured coefficients, typically by a third."}, "notes": ["BoltzTraP2 interpolated the bands from 109 k-points that symmetry leaves distinct, and misses further points near the edges by about 1 meV.", "Each mass is that of one parabolic band with as many electrons and the same conductivity or Seebeck coefficient.", "The values without an axis are for grains of all orientations side by side.", "While one sign of carrier conducts, the coefficient depends on how the relaxation time changes with energy, and not on its length. The second set of values has scattering in proportion to the density of states, which in doped crystals missed measurements by more, nearly always falling short, and sometimes had the wrong sign.", "Doping only moves the Fermi level in the static crystal's bands, which is crude at 10²¹ per cm³. Phonon drag and polarons are left out, and whether the crystal can be so doped or so heated isn't calculated.", "The remaining notes are on the crystal's structure and ground state.", "In a chromate or an alkali metal's vanadate, the gap in r²SCAN can be too wide, as four were by 15 to 23% in our tests."], "caution": "Some of these results are doubtful; see the notes after them.", "values": {"net_doping_per_cm3": [1e+18, 1e+19, 1e+20, 1e+21], "seebeck_coefficient_microvolt_per_K": {"300 K": [-622, -425, -239, -115], "600 K": [-753, -555, -360, -184], "900 K": [-814, -615, -418, -227]}, "seebeck_coefficient_with_scattering_by_density_of_states_microvolt_per_K": {"300 K": [-537, -340, -152, -35], "600 K": [-651, -453, -259, -92], "900 K": [-723, -525, -328, -144]}, "seebeck_coefficient_by_axis_microvolt_per_K": {"a": {"300 K": [-617, -420, -235, -115], "600 K": [-754, -556, -361, -186], "900 K": [-815, -617, -420, -230]}, "c": {"300 K": [-641, -444, -258, -116], "600 K": [-752, -554, -358, -172], "900 K": [-806, -608, -410, -218]}}, "conductivity_over_relaxation_time_1e18_per_ohm_m_s": {"300 K": [0.011, 0.11, 1.0, 8.4], "600 K": [0.0079, 0.079, 0.77, 6.8], "900 K": [0.0059, 0.059, 0.58, 5.4]}, "conductivity_over_relaxation_time_by_axis_1e18_per_ohm_m_s": {"a": {"300 K": [0.013, 0.13, 1.2, 9.8], "600 K": [0.0094, 0.094, 0.93, 8.1], "900 K": [0.0071, 0.071, 0.7, 6.5]}, "c": {"300 K": [0.006, 0.06, 0.59, 5.6], "600 K": [0.0047, 0.047, 0.47, 4.2], "900 K": [0.0035, 0.034, 0.34, 3.1]}}, "fermi_level_above_the_conduction_band_bottom_eV": {"300 K": [-0.12, -0.06, 0.01, 0.1], "600 K": [-0.31, -0.2, -0.08, 0.06], "900 K": [-0.54, -0.37, -0.19, 0.0]}, "conductivity_mass_in_electron_masses": {"300 K": [2.6, 2.6, 2.7, 3.4], "600 K": [3.6, 3.6, 3.6, 4.1], "900 K": [4.8, 4.8, 4.8, 5.3]}, "seebeck_mass_in_electron_masses": {"300 K": [2.7, 2.7, 2.9, 4.3], "600 K": [3.7, 3.8, 3.8, 4.2], "900 K": [4.0, 4.0, 4.0, 4.0]}, "highest_power_factor_over_relaxation_time_1e10_W_per_m_K2_s": {"300 K": 11, "600 K": 23, "900 K": 28}, "doping_at_that_power_factor_per_cm3": {"300 K": 1e+21, "600 K": 1e+21, "900 K": 1e+21}, "seebeck_coefficient_at_that_power_factor_microvolt_per_K": {"300 K": -115, "600 K": -184, "900 K": -227}, "gap_of_these_bands_eV": 3.85}, "structure": {"origin_choice": 2, "cell": {"a": 5.189, "c": 12.325}, "sites": [["Sr", "4a", 0, 0.25, 0.125], ["Cr", "4b", 0, 0.25, 0.625], ["O", "16f", 0.1067, 0.0101, 0.6995]], "relaxed_in": "r²SCAN", "starting_structure": "a calculated one from the Open Quantum Materials Database"}, "ground_state": {"method": "r²SCAN", "program": "dft", "energy_above_hull_meV_per_atom": 14, "magnetic_order": "none"}, "notes_on_the_results": {"notes": ["The bands are r²SCAN's, corrected by a fit to HSE06's own levels at 39 k-points. Near the edges the fit misses a point that is left out of it by about 4 meV, on average.", "The bands have a gap of 3.85 eV, against a gap of 2.72 eV in r²SCAN with spin–orbit coupling.", "Within 0.3 eV of their bottom, the conduction bands have minima at Γ (one valley), at Γ (one valley, 0.09 eV higher) and at the zone-boundary point k = (0, 0, 1) (one valley, 0.27 eV higher). Here k is in the reciprocal axes of the conventional cell. Valleys with a barrier of under 15 meV between them count as one.", "The highest power factor is sought among the dopings of 10¹⁷ to 10²¹ per cm³ that give the coefficient the carriers' own sign, and leave the Fermi level within 0.5 eV of the gap. At 300, 600 and 900 K it is still rising at one of those limits.", "The remaining notes are on the crystal's structure and ground state.", "The crystal lies 14 meV per atom above another structure of this formula, a measured one (COD 9014695) in space group P2_1/c."]}, "run_times": {"this_property": ["r²SCAN+SOC single point with band energies, 4 runs (12 atoms, 75 k-points): from 7 s (bands at 8 k-points) to 19 s (bands at 86 k-points) on 16 vCPUs (AMD EPYC), summing to 47 s.", "Gaussian-process model of a hybrid's correction to the bands, 3 runs: 1 to 2 s each on 4 vCPUs (AMD EPYC), summing to 4 s.", "HSE06+SOC single point with band energies, 2 runs (12 atoms, 32 k-points, light settings): 72 s (bands at 13 k-points) and 95 s (bands at 18 k-points) on 16 vCPUs (AMD EPYC).", "BoltzTraP2, band interpolation and Boltzmann transport (12 atoms, 10 bands, 109 irreducible k-points): 5 s on 4 vCPUs (AMD EPYC).", "BoltzTraP2, band interpolation and search for valleys (12 atoms, 10 bands, 109 irreducible k-points): 2 s on 4 vCPUs (AMD EPYC).", "Together these used 58 vCPU-minutes."]}}